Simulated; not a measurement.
{"formula": "Rb2Cu2AuBr6", "space_group": "C2/m", "property": "Bader charges", "method": {"name": "r²SCAN+rVV10, with Bader's analysis of the density", "program": "our DFT code", "known_error": "In our tests on over 100 crystals, our DFT code's and VASP's mean charges of an element differed by 0.01 e in the median, and by about 0.3 e at most, in perchlorates, where our DFT code's match a calculation with all the electrons."}, "notes": ["Sites are numbered by element in the order of the structure's list, and are given only where an element's atoms differ by 0.05 e or more.", "A Bader charge is not an oxidation state: in a salt it's usually smaller, and in an alloy it also counts how the atoms share the space.", "Our own script averages the atoms' charges, and gives any maximum of the density on a bond between two like atoms of a non-metal or metalloid to those atoms.", "Electrons between the atoms, as in an electride, count as an atom's unless the density has a maximum there.", "The values leave out spin–orbit coupling.", "The remaining notes are on the crystal's structure and ground state.", "r²SCAN binds monovalent Cu in halides too weakly against divalent Cu and the metal, by 0.3 to 0.5 eV for each Cu atom in our tests against measurement. So it makes the real CuCl, CuBr and CuI unstable, and halides with less Cu too stable."], "values": {"mean_charges_e": {"Rb": 0.86, "Cu": 0.52, "Au": 0.38, "Br": -0.53}, "charges_of_unlike_sites_e": {"Br1": -0.66, "Br2": -0.46}, "mean_basin_volumes_Å3": {"Rb": 29.6, "Cu": 15.9, "Au": 24.2, "Br": 35.8}}, "structure": {"cell": {"a": 13.986, "b": 7.246, "c": 7.053, "beta": 112.58}, "sites": [["Rb", "4i", 0.2232, 0, 0.7006], ["Cu", "4i", 0.4428, 0, 0.3048], ["Au", "2a", 0, 0, 0], ["Br", "4i", 0.2649, 0, 0.2103], ["Br", "8j", 0.0473, 0.2499, 0.2853]], "relaxed_in": "r²SCAN+rVV10", "starting_structure": "a calculated one from the Alexandria database"}, "ground_state": {"method": "r²SCAN+rVV10", "program": "our DFT code", "energy_above_hull_meV_per_atom": 86, "magnetic_order": "none"}, "notes_on_the_results": {"notes": ["The remaining notes are on the crystal's structure and ground state.", "The ground state's Fermi level lies about 0.5 eV below a gap of about 0.5 eV, with 1 hole between them for every 11 atoms."]}, "run_times": {"this_property": ["Our DFT code, r²SCAN+rVV10 single point with Bader charges (11 atoms, 294 k-points): 33 s on 16 vCPUs (Intel Xeon)."]}}